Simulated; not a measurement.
{"formula": "Fr3NbF7", "space_group": "Cm", "property": "refractive index and optical absorption", "method": {"name": "r²SCAN by independent particles, moved to HSE06's gap, without excitons, local fields, phonons or spin–orbit coupling", "program": "dft", "known_error": "We have no test on magnets, and in our tests on 54 other crystals with direct gaps over 1.2 eV, it missed the refractive index measured below the gap by 3% on average."}, "notes": ["Spin–orbit coupling, which is left out, may change the gap and this spectrum.", "The onsets share the error of HSE06's gap. In our one test on a magnet of a 4d or 5d metal HSE06's gap was about 2 eV wider than the measured one, and in 44 magnetic insulators of 3d metals it missed by 0.7 eV on average.", "Coordinates of k are in the reciprocal axes of the conventional cell.", "The remaining notes are on the crystal's structure and ground state.", "Nearly all the compounds of Fr from which the hull is built are copies of like elements' compounds, so a missing competing phase is likelier than usual.", "r²SCAN can choose the wrong magnetic order, or give one to a crystal that really has none."], "caution": "Some of these results are doubtful; see the notes after them.", "structure": {"cell": {"a": 9.289, "b": 9.114, "c": 7.385, "beta": 123.77}, "sites": [["Fr", "2a", 0, 0, 0], ["Fr", "4b", 0.0036, 0.2606, 0.4933], ["Nb", "2a", 0.4591, 0, 0.9602], ["F", "2a", 0.1897, 0, 0.7621], ["F", "2a", 0.372, 0, 0.16], ["F", "2a", 0.6131, 0, 0.8432], ["F", "4b", 0.1317, 0.3522, 0.1811], ["F", "4b", 0.3884, 0.1978, 0.7967]], "relaxed_in": "r²SCAN", "starting_structure": "a guess, made by putting other elements into another crystal's structure, with its cell estimated from like compounds, by learned potentials and a fit to DFT's volumes"}, "values": {"refractive_index_at_long_wavelengths": 1.54, "electronic_permittivity": 2.37, "refractive_index_at_589_nm": 1.55, "refractive_index_at_589_nm_by_polarisation": {"at 14° from a": 1.55, "along b": 1.55, "at 19° from c": 1.56}, "birefringence_at_long_wavelengths": 0.01, "birefringence_at_589_nm": 0.012, "abbe_number": null, "onset_of_direct_absorption_at_1_per_μm_eV": 7.36, "onset_above_band_gap_eV": 5.18, "onset_of_direct_absorption_at_10_per_μm_eV": 7.82, "direct_absorption_at_589_nm_per_μm": 0, "efficiency_of_an_ideal_solar_cell_0.5_μm_thick_by_direct_absorption_percent": 0.9}, "ground_state": {"method": "r²SCAN", "program": "dft", "energy_above_hull_meV_per_atom": 30, "magnetic_order": "ferromagnetic", "kind_of_order_is_decided_in_this_method": false}, "notes_on_the_results": {"notes": ["Every transition is moved up by 1.57 eV, which makes the least direct gap 2.18 eV, as in HSE06. That is also its band gap.", "The transition across r²SCAN's least direct gap, at the zone-boundary point k = (0.5, 0.5, −0.5), is forbidden or nearly so: its Kane energy 2|p|²/m is under 0.01 eV. No transition at that point up to 3.0 eV higher has a mean Kane energy of 1 eV.", "Direct absorption that is under 1 per μm, but can still matter in a thick piece, begins at the least direct gap of 2.18 eV.", "Some polarisation reaches 1 per μm at 3.61 eV, but from 5.20 to 7.10 eV none does, and only at 7.42 eV do they all. The first polarisation lies at 10° from c and the last along b, 90° apart. In between, the strongest absorption falls back to 0.30 per μm, at 6.46 eV.", "Up to 9 eV, the mean ε₂, smoothed by 0.1 eV, has peaks of 0.86 at 8.4 eV and 0.82 at 8.8 eV.", "The mean index rises by 0.0072 from 656 to 486 nm, for an Abbe number of 76.6, which doesn't count, since the crystal absorbs at or near those wavelengths.", "Sunlight (AM1.5G) offers 11.0 mA/cm² above the band gap of 2.18 eV, of which a film 500 nm thick on a mirror, with no reflection at its front, absorbs 0.5. With only the radiative loss of a perfect absorber with that gap, a film's efficiency would be 0.9%. That is as uncertain as the absorption near the edge.", "The shift exceeds the gap that it corrects, so the strength of the absorption near the edge is uncertain. Where that absorption is strong, the index is uncertain too, even at long wavelengths. In a magnet one shift for all transitions is crude, and those within an ion's own shell, which colour many such crystals, are missing.", "A weaker band lies below the main absorption, and the onset at 1 per μm may be either's.", "The remaining notes are on the crystal's structure and ground state.", "The magnetic order is undecided, since the lowest states are too close to rank with confidence.", "Without a U, the gap in r²SCAN of a compound with moments on an open d shell can be several times too narrow."]}, "run_times": {"this_property": ["HSE06 single point with band energies (11 atoms, 32 k-points, bands at 3 k-points, spin-polarised): 51 s on 32 vCPUs (Intel Xeon).", "r²SCAN single point with independent-particle optics, 2 runs (11 atoms, 150 k-points, spin-polarised): 71 s (1 k-point for the optics, 22 empty bands) and 9.0 min (54 empty bands, k·p interpolation between the k-points) on 16 vCPUs (Intel Xeon).", "Together these used 3.2 vCPU-hours."]}}